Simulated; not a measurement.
{"formula": "CsCeSn2Cl8", "space_group": "P-1", "property": "effective masses", "method": {"name": "r²SCAN+U without spin–orbit coupling or phonons, as the bare bands' conductivity masses, averaged over each edge's carriers at 300 K", "program": "The DFT code and BoltzTraP2 26.3.1"}, "notes": ["A carrier's mass is the harmonic mean over directions.", "The distance to the next band is the least at one k-point, among the states within 0.1 eV of the edge.", "A density-of-states mass is that of one band with both spins which would hold as many carriers.", "Spin–orbit coupling on its heavy atoms can change the masses markedly.", "The moments are held in their order, which a real crystal may have lost at 300 K. Another order, even of nearly the same energy, can halve or double a heavy mass.", "Values are capped at 50 mₑ. A heavier mass is only rough, and the interpolation's noise can make it far too light.", "These masses can depend strongly on the U, and with the same U two codes differed by a quarter in one of our tests. Real carriers in such a crystal may hop as small polarons, which are left out.", "Coordinates of k are in the reciprocal axes of the conventional cell.", "The remaining notes are on the crystal's structure and ground state.", "In our tests on UO₂, CeO₂ and CeF₃, the gap in r²SCAN+U was about 1 to 3 eV too narrow (against the measured gaps in Chen and Kaltsoyannis, J. Phys. Chem. C 126, 11426, 2022; Lukens et al., Chemical Science, 2023; and Itoh et al., Journal of Luminescence, 2009).", "r²SCAN+U can choose the wrong magnetic order, or give one to a crystal that really has none."], "caution": "Some of these results are doubtful; see the notes after them.", "structure": {"cell": {"a": 6.235, "b": 6.822, "c": 9.828, "alpha": 82.29, "beta": 86.83, "gamma": 89.01}, "sites": [["Cs", "1a", 0, 0, 0], ["Ce", "1b", 0, 0, 0.5], ["Sn", "2i", 0.5079, 0.5036, 0.2545], ["Cl", "2i", 0.2348, 0.8369, 0.2994], ["Cl", "2i", 0.2619, 0.3405, 0.4618], ["Cl", "2i", 0.2689, 0.858, 0.7084], ["Cl", "2i", 0.2498, 0.4142, 0.0894]], "relaxed_in": "r²SCAN+U (U = 1 eV on Ce)", "starting_structure": "a calculated one from the Alexandria database"}, "values": {"electron_mass_mₑ": "over 50", "electron_masses_by_direction_mₑ": {"at 8° from [1−10]": 24, "at 14° from [110]": "over 50", "normal to the ab plane": "over 50"}, "electron_density_of_states_mass_mₑ": 18, "effective_density_of_conduction_states_at_300_K_per_cm3": 1.9e+21, "conduction_bottom_at": "zone-boundary point k = (0.5, 0.5, 0.5)", "distance_to_the_next_conduction_band_of_its_spin_eV": 0.01, "distance_to_the_conduction_bottom_of_the_other_spin_eV": 0.78, "hole_mass_mₑ": "over 50", "hole_masses_by_direction_mₑ": {"at 5° from a": "over 50", "at 5° from b": "over 50", "at 2° from the normal to the ab plane": "over 50"}, "hole_density_of_states_mass_mₑ": 20, "effective_density_of_valence_states_at_300_K_per_cm3": 2.3e+21, "valence_top_at": "Γ", "distance_to_the_next_valence_band_of_its_spin_eV": 0.83, "distance_to_the_valence_top_of_the_other_spin_eV": 0.82}, "ground_state": {"method": "r²SCAN+U", "program": "dft", "energy_above_hull_meV_per_atom": 64, "magnetic_order": "ferromagnetic", "kind_of_order_is_decided_in_this_method": false}, "notes_on_the_results": {"notes": ["Electrons, whose edge lies at the zone-boundary point k = (0.5, 0.5, 0.5): 23.6 mₑ at 8° from [1−10], 63 at 14° from [110] and 880 normal to the ab plane, with a harmonic mean of 50. Their density-of-states mass, that of one band with both spins which would hold as many carriers as all their valleys do, is 18.2 mₑ. At the edge's own wavevector, the next band of its spin lies 0.02 eV higher. Among the states within 0.1 eV of the edge, that vertical distance falls to about 0.01 eV. The other spin's edge lies about 0.78 eV higher.", "The valence band comes within 0.02 eV of its top at the zone-boundary point k = (0.5, 0.5, 0.5) too.", "Holes, whose edge lies at Γ: 5100 mₑ at 5° from a, 15000 at 5° from b and over 100000 at 2° from the normal to the ab plane, with a harmonic mean of 11000. Their band comes within 0.02 eV of that edge at the zone-boundary point k = (0.5, 0.5, 0.5), where the gap counts as direct. Their density-of-states mass, that of one band with both spins which would hold as many carriers as all their valleys do, is 20.1 mₑ. At the edge's own wavevector, the next band of its spin lies 0.95 eV lower. Among the states within 0.1 eV of the edge, that vertical distance falls to about 0.83 eV. The other spin's edge lies about 0.82 eV lower.", "HSE06 puts the conduction bottom at zone-boundary point k = (0, 0.5, 0), so the electrons' masses may differ from these.", "HSE06 puts the valence top at zone-boundary point k = (0, 0.5, 0.5), so the holes' masses may differ from these.", "The gap of these bands, 2.12 eV, is well under HSE06's, 4.22, so their edges may be other states than the real ones, or have other shapes.", "The conduction band may be cerium's 4f, which r²SCAN misplaces.", "A check of the slopes at some points suggests that the interpolation makes the electrons about 10% too heavy.", "The remaining notes are on the crystal's structure and ground state.", "The magnetic order is undecided, since the lowest states are too close to rank with confidence."], "on_the_method": {"known_error": "We have no test on magnets or on bands as narrow as its electrons' and holes', whose masses depend strongly on the functional and the U, and whose real carriers often hop as small polarons."}}, "run_times": {"this_property": ["r²SCAN+U single point with band energies, 5 runs (12 atoms, 108 k-points, spin-polarised): from 56 s (bands at 2 k-points) to 2.8 min (bands at 320 k-points) on 16 vCPUs (Intel Xeon), summing to 7.6 min.", "BoltzTraP2, band interpolation and Boltzmann transport (12 atoms, 4 bands, 164 irreducible k-points): 3 s on 4 vCPUs (Intel Xeon).", "Together these used 2.0 vCPU-hours."]}}